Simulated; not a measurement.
{"formula": "Ni3Ir2Ga3", "space_group": "Cmmm", "property": "Mössbauer parameters", "of": {"nucleus": "193Ir"}, "method": {"name": "r²SCAN", "program": "dft", "known_error": "These runs use the DFT code's usual PAW data, as the ground state did."}, "notes": ["The hyperfine field rests on the calculated magnetic order, leaves out its orbital and dipolar parts, which can be as large, and isn't given as a value. It has hardly been tested at this nucleus, and may be several times off.", "Spin–orbit coupling is left out, which can move the gradients at and beside Ir. In our tests it moved some heavy elements' by next to nothing, and Bi's in Bi₂Se₃ by over half.", "The gradients are those of the magnetic state, whose order, uneven filling of the orbitals or slight distortion can give a site a gradient or an asymmetry that the structure's symmetry forbids."], "caution": "The crystal's structure or ground state is in some doubt; see the notes after the results.", "values": {"sites": {"Ir": {"isomer_shift_mm_per_s": -0.54, "quadrupole_splitting_mm_per_s": -2.11, "Vzz_1e21_V_per_m2": -13.6, "asymmetry": 0.24, "Vzz_axis": "along c", "contact_hyperfine_field_T": null}}}, "structure": {"cell": {"a": 6.916, "b": 7.591, "c": 3.861}, "sites": [["Ni", "2a", 0, 0, 0], ["Ni", "4e", 0.25, 0.25, 0], ["Ir", "4h", 0.2751, 0, 0.5], ["Ga", "2b", 0.5, 0, 0], ["Ga", "4j", 0, 0.2202, 0.5]], "relaxed_in": "r²SCAN", "starting_structure": "a calculated one, made by putting other elements into a structure from the Materials Project or the Crystallography Open Database and relaxing it with the learned potential PET-OMat"}, "ground_state": {"method": "r²SCAN", "program": "dft", "energy_above_hull_meV_per_atom": 0, "magnetic_order": "ferromagnetic"}, "notes_on_the_results": {"notes": ["The parameters are for atoms at rest. Velocities are for the γ ray of 73 keV. The splitting has the sign of eQVzz, for the ground level's tabulated quadrupole moment Q of +751 mb (Stone, IAEA, INDC(NDS)-0833, 2021).", "At Ir the calculation gives a contact hyperfine field of −19.6 T, counted as positive along the crystal's net spin moment.", "By Löwdin's projections in the DFT code, Ir's d orbitals hold 8.16 electrons, and dxy + dx²−y² − (dxz + dyz)/2 − dz² is −0.04, with z along the axis of Vzz. These counts move charge from anions to cations, so they compare only between sites with like neighbours, and to about 0.03 electron. A positive imbalance makes Vzz more positive, but uneven p orbitals, which aren't counted, often outweigh it.", "The isomer shift is against Ir metal, from the density at the nucleus by a straight line that is fitted to the measured shifts of 7 sites. So few sites make the known error itself unsure, and five of them are complex ions, which we calculated in salts of our own choice.", "The remaining notes are on the crystal's structure and ground state.", "DFT often gives a metal weak moments that the real one lacks, so this one's may not be real.", "Spin–orbit coupling takes the ground state's largest spin moment from 0.35 to 0.23 μB."]}, "run_times": {"this_property": ["r²SCAN single point with electric field gradients (8 atoms, 3,840 k-points, spin-polarised): 73 s on 16 vCPUs (Intel Xeon).", "r²SCAN single point with electric field gradients on a coarser k-mesh as a check (8 atoms, 1,782 k-points, spin-polarised): 42 s on 16 vCPUs (Intel Xeon).", "r²SCAN single point (8 atoms, 1,000 k-points, spin-polarised): 58 s on 16 vCPUs (AMD EPYC).", "Together these used 46 vCPU-minutes."]}}